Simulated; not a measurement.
{"formula": "RbKAg2Br4", "space_group": "I222", "property": "orbital make-up of the electronic states", "method": {"name": "r²SCAN+rVV10, with Löwdin's projections of the states", "program": "our DFT code", "known_error": "In our tests on 61 crystals, our DFT code and VASP agreed within 0.05 eV on a centre and 1 point on a share nine times in ten, but another choice of orbitals often changes a share by 10 to 60% of itself, and typically moves a centre by 0.1 eV, or by 0.3 for an early metal's d and 0.7 for a metal's p."}, "notes": ["Our DFT code projects the states on free atoms' orbitals, made orthogonal by Löwdin's method, and our own script averages over energy, so counts and shares are approximate.", "A shell's centre is the mean energy of the middle 80% of its filled states, over all its element's atoms, and its marks are the means around their 10% and 90% points. Its count includes its share of the bonds, so a formally empty shell has one too.", "Energies are from the valence-band top, and states are counted down to −12 eV, or −17 for Rb 4p, K 3p and Br 4p. A shell may have gaps between its marks, so its centre is a mean and needn't be a level. Weight in a distant band can pull a mark far out, and the centre too.", "The shares of the highest filled and the lowest empty state are means over any states that are degenerate with them. Those within 0.3 eV can differ, since a flatter band nearby can outweigh that state.", "These states are calculated without spin–orbit coupling, which would split Br 4p and Rb 4p.", "The remaining notes are on the crystal's structure and ground state.", "r²SCAN+rVV10 puts Cu's and Ag's filled d levels too high, so such a compound's gap is typically 1 to 2 eV too narrow, and can close."], "caution": "Some of these results are doubtful; see the notes after them.", "structure": {"cell": {"a": 7.835, "b": 7.932, "c": 8.106}, "sites": [["Rb", "2a", 0, 0, 0], ["K", "2c", 0, 0, 0.5], ["Ag", "4j", 0, 0.5, 0.1836], ["Br", "8k", 0.2306, 0.282, 0.779]], "relaxed_in": "r²SCAN+rVV10", "starting_structure": "a calculated one from the Alexandria database"}, "values": {"filled_shells": {"Rb 4p": {"electrons_per_atom": 6.0, "centre_eV": -10.25, "lower_mark_eV": -10.3, "upper_mark_eV": -10.2}, "K 3p": {"electrons_per_atom": 6.0, "centre_eV": -13.25, "lower_mark_eV": -13.3, "upper_mark_eV": -13.2}, "Ag 4d": {"electrons_per_atom": 9.9, "centre_eV": -3.09, "lower_mark_eV": -4.2, "upper_mark_eV": -1.6}, "Br 4p": {"electrons_per_atom": 5.6, "centre_eV": -2.43, "lower_mark_eV": -4.2, "upper_mark_eV": -1.3}}, "shares_within_0.3_eV_of_the_valence_band_top_percent": {"Br 4p": 53, "Ag 4d": 37, "the rest": 10}, "shares_within_0.3_eV_of_the_conduction_band_bottom_percent": {"Br 4p": 26, "Ag 4d": 10, "the rest": 64}, "shares_of_the_highest_filled_state_percent": {"Br 4p": 55, "Ag 4d": 37, "the rest": 9}, "shares_of_the_lowest_empty_state_percent": {"Br 4p": 28, "Ag 4d": 13, "the rest": 59}}, "ground_state": {"method": "r²SCAN+rVV10", "program": "our DFT code", "energy_above_hull_meV_per_atom": 48, "magnetic_order": "none"}, "notes_on_the_results": {"notes": ["The highest energy at which Rb 4p holds most of the states is −10.14 eV, and the next band begins 5.10 eV above that. The highest energy at which K 3p holds most of the states is −13.19 eV, and the next band begins 2.80 eV above that.", "The rest of the states lies in shells that aren't named, such as most elements' outer s, or in no orbital, as between the atoms. At the conduction-band bottom it is so large that the named shells are a poor description. Most metals' empty p shells aren't projected on, so their neighbours' counts and shares take in part of that weight."]}, "run_times": {"this_property": ["Our DFT code, r²SCAN+rVV10 single point with density of states (8 atoms, 5×5×5 k-mesh, 10×10×10 k-mesh for the density of states): 45 s on 16 vCPUs (Intel Xeon)."]}}